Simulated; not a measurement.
{"formula": "CuAgIn2", "space_group": "Imm2", "property": "Bader charges", "method": {"name": "r²SCAN, with Bader's analysis of the density", "program": "our DFT code", "known_error": "In our tests on over 100 crystals, our DFT code's and VASP's mean charges of an element differed by 0.01 e in the median, and by about 0.3 e at most, in perchlorates, where our DFT code's match a calculation with all the electrons."}, "notes": ["A Bader charge is not an oxidation state: in a salt it's usually smaller, and in an alloy it also counts how the atoms share the space.", "Our own script averages the atoms' charges, and gives any maximum of the density on a bond between two like atoms of a non-metal or metalloid to those atoms.", "Electrons between the atoms, as in an electride, count as an atom's unless the density has a maximum there."], "structure": {"cell": {"a": 2.927, "b": 4.432, "c": 12.117}, "sites": [["Cu", "2a", 0, 0, 0], ["Ag", "2b", 0, 0.5, 0.3033], ["In", "2a", 0, 0, 0.477], ["In", "2b", 0, 0.5, 0.6968]], "relaxed_in": "r²SCAN", "starting_structure": "a calculated one from the Alexandria database"}, "values": {"mean_charges_e": {"Cu": -0.2, "Ag": -0.3, "In": 0.25}, "mean_basin_volumes_Å3": {"Cu": 14.8, "Ag": 20.9, "In": 21.5}}, "ground_state": {"method": "r²SCAN", "program": "our DFT code", "energy_above_hull_meV_per_atom": 88, "magnetic_order": "none"}, "run_times": {"this_property": ["Our DFT code, r²SCAN single point with Bader charges (4 atoms, 3,072 k-points): 98 s on 4 vCPUs (Intel Xeon)."]}}